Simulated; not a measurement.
{"formula": "C10H12Cl2N2", "space_group": "P2_1/c", "property": "orbital make-up of the electronic states", "method": {"name": "r²SCAN+rVV10, with Löwdin's projections of the states", "program": "our DFT code", "known_error": "In our tests on 61 crystals, our DFT code and VASP agreed within 0.05 eV on a centre and 1 point on a share nine times in ten, but another choice of orbitals often changes a share by 10 to 60% of itself, and typically moves a centre by 0.1 eV, or by 0.3 for an early metal's d and 0.7 for a metal's p."}, "notes": ["Our DFT code projects the states on free atoms' orbitals, made orthogonal by Löwdin's method, and our own script averages over energy, so counts and shares are approximate.", "A shell's centre is the mean energy of the middle 80% of its filled states, over all its element's atoms, and its marks are the means around their 10% and 90% points. Its count includes its share of the bonds, so a formally empty shell has one too.", "What a shell has below the lowest energy that is counted, as in the 2s bands of N, O and F, is left out, so its count can be short.", "Energies are from the valence-band top, and states are counted down to −12 eV. A shell may have gaps between its marks, so its centre is a mean and needn't be a level. Weight in a distant band can pull a mark far out, and the centre too.", "The shares of the highest filled and the lowest empty state are means over any states that are degenerate with them. Those within 0.3 eV can differ, since a flatter band nearby can outweigh that state.", "The rest of the states lies in shells that aren't named, such as most elements' outer s, or in no orbital, as between the atoms.", "The remaining notes are on the crystal's structure and ground state.", "In a crystal of molecules, the gap in r²SCAN+rVV10 was typically 35 to 45% narrower than by G₀W₀ in our tests."], "structure": {"cell": {"a": 8.54, "b": 5.073, "c": 12.144, "beta": 102.38}, "sites": [["C", "4e", 0.0622, 0.1516, 0.3664], ["C", "4e", 0.0844, 0.5061, 0.5025], ["C", "4e", 0.1038, 0.6369, 0.1395], ["C", "4e", 0.1545, 0.332, 0.4358], ["C", "4e", 0.1734, 0.696, 0.5754], ["H", "4e", 0.1179, 0.0178, 0.3166], ["H", "4e", 0.1771, 0.4954, 0.1946], ["H", "4e", 0.2823, 0.1615, 0.9394], ["H", "4e", 0.369, 0.7437, 0.5], ["H", "4e", 0.396, 0.6264, 0.1284], ["H", "4e", 0.4068, 0.546, 0.6137], ["N", "4e", 0.3439, 0.7156, 0.5802], ["Cl", "4e", 0.445, 0.7172, 0.8518]], "relaxed_in": "r²SCAN+rVV10", "starting_structure": "a measured one from the Crystallography Open Database"}, "values": {"filled_shells": {"C 2p": {"electrons_per_atom": 2.8, "centre_eV": -5.01, "lower_mark_eV": -9.8, "upper_mark_eV": -1.2}, "H 1s": {"electrons_per_atom": 0.6, "centre_eV": -6.64, "lower_mark_eV": -9.7, "upper_mark_eV": -3.4}, "N 2p": {"electrons_per_atom": 3.9, "centre_eV": -8.0, "lower_mark_eV": -9.7, "upper_mark_eV": -4.5}, "Cl 3p": {"electrons_per_atom": 5.7, "centre_eV": -1.41, "lower_mark_eV": -2.0, "upper_mark_eV": -1.0}}, "shares_within_0.3_eV_of_the_valence_band_top_percent": {"C 2p": 84, "Cl 3p": 12, "N 2p": 2, "H 1s": 1, "the rest": 1}, "shares_within_0.3_eV_of_the_conduction_band_bottom_percent": {"C 2p": 93, "H 1s": 2, "Cl 3p": 1, "the rest": 4}, "shares_of_the_highest_filled_state_percent": {"C 2p": 85, "Cl 3p": 11, "N 2p": 2, "H 1s": 1, "the rest": 1}, "shares_of_the_lowest_empty_state_percent": {"C 2p": 93, "H 1s": 2, "Cl 3p": 1, "the rest": 4}}, "ground_state": {"method": "r²SCAN+rVV10", "program": "our DFT code", "energy_above_hull_meV_per_atom": 150, "magnetic_order": "none"}, "run_times": {"this_property": ["Our DFT code, r²SCAN+rVV10 single point with density of states (52 atoms, 45 k-points, 385-point k-mesh for the density of states): 60 s on 16 vCPUs (AMD EPYC)."]}}